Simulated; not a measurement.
{"formula": "BaCaPtGa", "space_group": "Amm2", "property": "plasma frequency and Fermi velocity", "method": {"name": "r²SCAN", "program": "The DFT code and BoltzTraP2 26.3.1", "known_error": "In our tests on 28 metals, its plasma frequencies missed the measured ones by 13% in the median and were mostly too high, most of all in the magnets Fe and FeSn, at 1.7 and 2.6 times the measured."}, "notes": ["BoltzTraP2 interpolated the bands from 288 irreducible k-points. The sums over the Fermi surface are at 300 K, without spin–orbit coupling. The plasma frequency is Drude's, unscreened. All electrons are taken to have one mean free path λ, which isn't calculated. Correlations that make electrons heavier are left out."], "structure": {"cell": {"a": 4.423, "b": 4.437, "c": 12.281}, "sites": [["Ba", "2a", 0, 0, 0], ["Ca", "2b", 0.5, 0, 0.2703], ["Pt", "2b", 0.5, 0, 0.6159], ["Ga", "2a", 0, 0, 0.7121]], "relaxed_in": "r²SCAN", "starting_structure": "a calculated one from the Alexandria database"}, "values": {"plasma_frequency_eV": 3.58, "rms_fermi_velocity_1e5_m_per_s": 5.15, "resistivity_times_mean_free_path_1e-16_ohm_m2": 20.9, "lowest_plasma_frequency_eV": 2.3, "highest_plasma_frequency_eV": 4.63, "resistivity_times_mean_free_path_along_best_axis_1e-16_ohm_m2": 12.8, "resistivity_times_mean_free_path_along_worst_axis_1e-16_ohm_m2": 45.0}, "ground_state": {"method": "r²SCAN", "program": "dft", "energy_above_hull_meV_per_atom": 86, "magnetic_order": "none"}, "notes_on_the_results": {"notes": ["The plasma frequency is 4.63 eV along a, 3.41 along b and 2.30 along c, with a root mean square of 3.58. On their own k-mesh, these sums have 0.56 states per eV and atom at the Fermi level.", "The resistivity times λ is 12.8 × 10⁻¹⁶ Ω m² along a, 23.2 along b and 45.0 along c, with a harmonic mean of 20.9."]}, "run_times": {"this_property": ["r²SCAN single point with band energies, 3 runs (4 atoms, 420 k-points): from 17 s (bands at 115 k-points) to 29 s (bands at 320 k-points) on 4 vCPUs (AMD EPYC), summing to 70 s.", "BoltzTraP2, band interpolation and Boltzmann transport, 2 runs (4 atoms, 4 bands): 4 s (115 irreducible k-points) and 5 s (288 irreducible k-points) on 4 vCPUs (AMD EPYC).", "Together these used 5.3 vCPU-minutes."]}}